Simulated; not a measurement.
{"formula": "Ca3Au8Bi", "space_group": "R3m", "property": "plasma frequency and Fermi velocity", "method": {"name": "r²SCAN", "program": "The DFT code and BoltzTraP2 26.3.1", "known_error": "In our tests on 28 metals, its plasma frequencies missed the measured ones by 13% in the median and were mostly too high, most of all in the magnets Fe and FeSn, at 1.7 and 2.6 times the measured."}, "notes": ["BoltzTraP2 interpolated the bands from 663 irreducible k-points. The sums over the Fermi surface are at 300 K, without spin–orbit coupling. The plasma frequency is Drude's, unscreened. All electrons are taken to have one mean free path λ, which isn't calculated. Correlations that make electrons heavier are left out."], "structure": {"cell": {"a": 5.609, "c": 28.168}, "sites": [["Ca", "3a", 0, 0, 0], ["Ca", "3a", 0, 0, 0.1291], ["Ca", "3a", 0, 0, 0.5135], ["Au", "3a", 0, 0, 0.3194], ["Au", "3a", 0, 0, 0.8184], ["Au", "9b", 0.1648, 0.8352, 0.4051], ["Au", "9b", 0.1687, 0.8313, 0.8989], ["Bi", "3a", 0, 0, 0.6341]], "relaxed_in": "r²SCAN", "starting_structure": "a calculated one from the Alexandria database"}, "values": {"plasma_frequency_eV": 3.08, "rms_fermi_velocity_1e5_m_per_s": 4.62, "resistivity_times_mean_free_path_1e-16_ohm_m2": 26.2, "lowest_plasma_frequency_eV": 2.23, "highest_plasma_frequency_eV": 3.42, "resistivity_times_mean_free_path_along_best_axis_1e-16_ohm_m2": 22.1, "resistivity_times_mean_free_path_along_worst_axis_1e-16_ohm_m2": 41.9}, "ground_state": {"method": "r²SCAN", "program": "dft", "energy_above_hull_meV_per_atom": 70, "magnetic_order": "none"}, "notes_on_the_results": {"notes": ["The plasma frequency is 3.42 eV in the ab plane and 2.23 along c, with a root mean square of 3.08. On their own k-mesh, these sums have 0.36 states per eV and atom at the Fermi level.", "The resistivity times λ is 22.1 × 10⁻¹⁶ Ω m² in the ab plane and 41.9 along c, with a harmonic mean of 26.2."]}, "run_times": {"this_property": ["r²SCAN single point with band energies (12 atoms, 196 k-points, bands at 42 k-points): 75 s on 4 vCPUs (Intel Xeon).", "r²SCAN single point with band energies, 6 runs (12 atoms, 196 k-points): from 25 s (bands at 98 k-points) to 3.8 min (bands at 663 k-points) on 16 vCPUs (Intel Xeon), summing to 9.2 min.", "BoltzTraP2, band interpolation and Boltzmann transport, 4 runs (12 atoms, 6 bands): from 2 s (42 irreducible k-points) to 5 s (663 irreducible k-points) on 4 vCPUs (AMD EPYC), summing to 17 s.", "Together these used 2.5 vCPU-hours."]}}